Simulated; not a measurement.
{"formula": "Na2Ni(SeO4)2·2H2O", "space_group": "P-1", "property": "effective masses", "method": {"name": "r²SCAN+U without spin–orbit coupling or phonons, as the bare bands' conductivity masses, averaged over each edge's carriers at 300 K", "program": "The DFT code and BoltzTraP2 26.3.1"}, "notes": ["A carrier's mass is the harmonic mean over directions.", "The distance to the next band is the least at one k-point, among the states within 0.1 eV of the edge.", "The moments are held in their order, which a real crystal may have lost at 300 K. Another order, even of nearly the same energy, can halve or double a heavy mass.", "These masses can depend strongly on the U, and with the same U two codes differed by a quarter in one of our tests. Real carriers in such a crystal may hop as small polarons, which are left out.", "The remaining notes are on the crystal's structure and ground state.", "In our tests on oxides of divalent Mn or Ni, the gap in r²SCAN with a U was mostly too narrow, by up to 1.8 eV.", "r²SCAN+U can choose the wrong magnetic order, or give one to a crystal that really has none."], "caution": "Some of these results are doubtful; see the notes after them.", "structure": {"cell": {"a": 5.49, "b": 5.918, "c": 7.148, "alpha": 108.65, "beta": 98.62, "gamma": 107.43}, "sites": [["Na", "2i", 0.3408, 0.7164, 0.2499], ["Ni", "1a", 0, 0, 0], ["H", "2i", 0.0835, 0.1523, 0.7053], ["H", "2i", 0.1385, 0.1245, 0.3886], ["Se", "2i", 0.3313, 0.669, 0.761], ["O", "2i", 0.0704, 0.9602, 0.2699], ["O", "2i", 0.0819, 0.6661, 0.8685], ["O", "2i", 0.2849, 0.367, 0.6285], ["O", "2i", 0.3504, 0.834, 0.617], ["O", "2i", 0.3956, 0.226, 0.0494]], "relaxed_in": "r²SCAN+U (U = 2.4 eV on Ni)", "starting_structure": "a measured one from the Crystallography Open Database"}, "values": {"electron_mass_mₑ": 0.58, "electron_masses_by_direction_mₑ": {"at 8° from a": 0.54, "at 8° from the normal to the ac plane": 0.58, "at 11° from c": 0.62}, "electron_density_of_states_mass_mₑ": 0.56, "effective_density_of_conduction_states_at_300_K_per_cm3": 1.1e+19, "distance_to_the_next_conduction_band_of_its_spin_eV": 0.36, "hole_mass_mₑ": 8.6, "hole_masses_by_direction_mₑ": {"at 6° from [1−10]": 5.0, "at 10° from [110]": 10, "at 2° from the normal to the ab plane": 20}, "hole_density_of_states_mass_mₑ": 11, "effective_density_of_valence_states_at_300_K_per_cm3": 9.3e+20, "distance_to_the_next_valence_band_of_its_spin_eV": 0.0}, "ground_state": {"method": "r²SCAN+U", "program": "dft", "energy_above_hull_meV_per_atom": 0, "magnetic_order": "antiferromagnetic"}, "notes_on_the_results": {"notes": ["The magnetic cell is twice as large as the crystal's primitive cell. That folds the bands, so the next band can be the same one, brought from another wavevector."], "on_the_method": {"known_error": "We have no test on magnets or on bands as narrow as its holes', whose masses depend strongly on the functional and the U, and whose real carriers often hop as small polarons."}}, "run_times": {"this_property": ["r²SCAN+U single point with band energies, 5 runs (38 atoms, 120 k-points, spin-polarised): from 54 s (bands at 71 k-points) to 3.1 min (bands at 265 k-points) on 16 vCPUs (AMD EPYC), summing to 9.8 min.", "BoltzTraP2, band interpolation and Boltzmann transport (38 atoms, 16 bands, 596 irreducible k-points): 13 s on 4 vCPUs (AMD EPYC).", "Together these used 2.6 vCPU-hours."]}}